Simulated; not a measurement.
{"formula": "MnGa2Cl4", "space_group": "Pbam", "property": "band gap", "method": {"name": "HSE06, without phonons or spin–orbit coupling", "program": "dft", "known_error": "We have no test on such magnets, and in our tests on 44 magnetic insulators of 3d metals HSE06 missed the measured gap by 0.7 eV on average."}, "notes": ["Excitations within a partly filled d shell can absorb light far below this gap.", "Coordinates of k are in the reciprocal axes of the conventional cell.", "The remaining notes are on the crystal's structure and ground state.", "r²SCAN+U+rVV10 can choose the wrong magnetic order, or give one to a crystal that really has none."], "values": {"band_gap_eV": 3.25, "gap_type": "indirect", "valence_top_at": "zone-boundary point k = (0, 0.5, 0)", "conduction_bottom_at": "zone-boundary point k = (0, 0.5, 0.5)", "least_direct_gap_eV": 3.29, "least_direct_gap_at": "zone-boundary point k = (0, 0, 0.5)", "sizes_of_the_largest_moments_within_atomic_spheres_μB": {"Mn": 4.48}}, "structure": {"cell": {"a": 8.399, "b": 11.224, "c": 3.778}, "sites": [["Mn", "2a", 0, 0, 0], ["Ga", "4h", 0.1148, 0.3224, 0.5], ["Cl", "4g", 0.1468, 0.8061, 0], ["Cl", "4h", 0.177, 0.0792, 0.5]], "relaxed_in": "r²SCAN+U+rVV10 (U = 1.7 eV on Mn)", "starting_structure": "a calculated one from the Alexandria database"}, "ground_state": {"method": "r²SCAN+U+rVV10", "program": "dft", "energy_above_hull_meV_per_atom": 104, "band_gap_eV": 2.72, "magnetic_order": "antiferromagnetic"}, "run_times": {"this_property": ["HSE06 single point with band energies (14 atoms, 24 k-points, bands at 2 k-points, spin-polarised): 62 s on 16 vCPUs (Intel Xeon)."]}}